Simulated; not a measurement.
{"formula": "MnIr5Al6", "space_group": "Cmmm", "property": "relaxed structure and formation energy", "method": {"name": "r²SCAN", "program": "our DFT code", "known_error": "On magnetic metals in our tests, it missed measured formation enthalpies by 0.08 eV per atom and volumes by 2% on average. Its competing phases and elements may have used one too. Put on one zero, their energies agreed within 0.13 meV per atom in nine of ten, but about one magnetic run in fifty ended in another state."}, "notes": ["A learned potential took the relaxation's first steps, and DFT finished it. No distortion of lower symmetry was looked for, except any that an order of spins or orbitals brings, so the crystal may be unstable against one.", "The values with spin–orbit coupling rest on a further run, with no atom moved and the spins started along c. All the others leave it out. In our tests on six compounds, our DFT code and VASP differed by 0.01 eV per atom on average in the coupling's effect on the formation energy.", "The hull is built from a list of measured and predicted phases of these elements, in the same method. Most of those were relaxed by a learned potential and then loosely by DFT, which in a few left the potential's cell as it was.", "In our tests the cohesive energies of 22 transition metals missed by 0.4 eV per atom on average, and a compound carries its elements' errors in proportion.", "The states at the Fermi level are averaged over about 0.1 eV.", "A label such as Ir1 counts that element's sites, in the structure's order.", "The formation energy is relative to antiferromagnetic δ-Mn (lower in r²SCAN than its usual form), fcc Ir and fcc Al.", "Our list of phases has no other structure of this formula, so none was compared.", "r²SCAN can give a metal moments that are too large, or that the real one lacks, and can choose the wrong order."], "structure": {"cell": {"a": 4.241, "b": 12.605, "c": 5.941}, "sites": [["Mn", "2a", 0, 0, 0], ["Ir", "2d", 0, 0, 0.5], ["Ir", "4i", 0, 0.3348, 0], ["Ir", "4j", 0, 0.3318, 0.5], ["Al", "4l", 0, 0.5, 0.2468], ["Al", "8n", 0, 0.1639, 0.2447]], "relaxed_in": "r²SCAN", "before_relaxation": {"source": "a calculated one from the Alexandria database", "space_group": "Cmmm", "cell": {"a": 4.245, "b": 12.732, "c": 5.996}, "sites": [["Mn", "2a", 0, 0, 0], ["Ir", "2d", 0, 0, 0.5], ["Ir", "4i", 0, 0.3339, 0], ["Ir", "4j", 0, 0.3317, 0.5], ["Al", "4l", 0, 0.5, 0.2432], ["Al", "8n", 0, 0.1633, 0.2449]]}}, "values": {"formation_energy_eV_per_atom": -0.902, "energy_above_hull_meV_per_atom": 41, "cohesive_energy_eV_per_atom": 5.93, "band_gap_eV": 0.0, "states_at_fermi_level_per_eV_per_atom": 0.19, "unenhanced_sommerfeld_coefficient_mJ_per_K2_per_mol_of_atoms": 0.44, "density_g_per_cm3": 12.32, "volume_Å3_per_atom": 13.23, "magnetic_order": "antiferromagnetic", "kind_of_order_is_decided_in_this_method": true, "net_moment_μB_per_formula_unit": 0.0, "formation_energy_with_spin_orbit_eV_per_atom": -0.88, "band_gap_with_spin_orbit_eV": 0.0, "states_at_fermi_level_with_spin_orbit_per_eV_per_atom": 0.18, "dimensions_of_bonding": 3, "is_polar": false, "nearest_neighbours_Å": {"Mn–Al": 2.53, "Ir–Al": 2.55}, "neighbours": {"Mn": "8 Al (4 at 2.53 and 4 at 2.58 Å) and 6 Ir at 2.97 Å", "Ir1": "8 Al (4 at 2.56 and 4 at 2.60 Å), 2 Mn at 2.97 Å and 4 Ir at 3.00 Å", "Ir2": "8 Al (2 at 2.55, 4 at 2.57 and 2 at 2.60 Å), 4 Ir (2 at 2.97 and 2 at 3.01 Å) and 2 Mn at 2.97 Å", "Ir3": "8 Al (4 at 2.60 and 4 at 2.61 Å) and 6 Ir (2 at 2.96, 2 at 2.97 and 2 at 3.00 Å)", "Al1": "6 Ir (2 at 2.55 and 4 at 2.60 Å), 2 Mn at 2.58 Å and 6 Al (1 at 2.93, 4 at 2.96 and 1 at 3.01 Å)", "Al2": "1 Mn at 2.53 Å, 7 Ir at 2.56 to 2.61 Å and 6 Al (1 at 2.91, 2 at 2.96 and 3 at 3.03 Å)"}, "lowest_mixture_of_other_formulas": [{"formula": "IrAl", "space_group": "Pm-3m", "share_of_atoms": 0.619, "formation_energy_eV_per_atom": -1.037, "structure_is_from": "the Materials Project"}, {"formula": "MnIr2Al4", "space_group": "R-3m", "share_of_atoms": 0.333, "formation_energy_eV_per_atom": -0.848, "structure_is_from": "Alexandria"}, {"formula": "Mn3Ir", "space_group": "Pm-3m", "share_of_atoms": 0.048, "formation_energy_eV_per_atom": -0.363, "structure_is_by_analogy": true}], "energy_above_that_mixture_meV_per_atom": 41}, "notes_on_the_results": {"notes": ["The relaxed crystal is itself among the listed phases, one from Alexandria."]}, "run_times": {"relaxation_and_ground_state": ["The learned potential PET-OMat, first guess at the structure, which DFT may not use (12 atoms): 10 s on 4 vCPUs (AMD EPYC).", "Our DFT code, r²SCAN single point, 2 runs (12 atoms): 13 s (72 k-points, spin-polarised) and 19 s (320 k-points, light settings) on 4 vCPUs (AMD EPYC).", "Our DFT code, r²SCAN single point, 17 runs (spin-polarised): from 9 s (12 atoms, 300 k-points, light settings) to 50 s (24 atoms, 288 k-points) on 16 vCPUs (AMD EPYC), summing to 5.7 min.", "Our DFT code, r²SCAN relaxation, 2 runs (12 atoms, spin-polarised): 18 s (270 k-points, 5 steps) and 25 s (192 k-points, 8 steps) on 16 vCPUs (AMD EPYC).", "Our DFT code, r²SCAN single point with band energies (24 atoms, 288 k-points, bands at 126 k-points, spin-polarised): 55 s on 16 vCPUs (AMD EPYC).", "Our DFT code, r²SCAN single point with density of states (24 atoms, 81 k-points, 648-point k-mesh for the density of states, spin-polarised): 36 s on 16 vCPUs (AMD EPYC).", "Our DFT code, r²SCAN+SOC single point with density of states (24 atoms, 81 k-points, 648-point k-mesh for the density of states): 9.1 min on 16 vCPUs (AMD EPYC).", "Together these used 4.6 vCPU-hours."]}}